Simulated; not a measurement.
{"formula": "BiSbTe3", "space_group": "P2/m", "property": "point defect", "of": {"defect": "Hf on Bi's site"}, "method": {"name": "DD-RSH-CAM supercell at one k-point, with the atoms relaxed from where r²SCAN+rVV10 left them after a search in PBEsol, and corrected for its size, with r²SCAN+rVV10's changes of energy in a larger supercell of 100 atoms", "program": "VASP 6.6.1, with our DFT code for the band gap and the permittivities, and pydefect 0.10.1 for the correction", "known_error": "Seventeen donors' levels were 0.19 eV from measured ones on average, but the six deeper than 0.1 eV were 0.4 off and the worst 1.7; those tests had no larger supercell and no relaxation in the hybrid. This method failed a later check on impurities in Ge, which was that check's only host with a gap under 1 eV. It missed 3 of 7 measured levels, and we allowed at most a fifth. With each missed one put at a band edge, it was off by 30% of the gap on average, and a guess of mid-gap by 38%. That leaves out 23 more, which it hadn't settled or hadn't been run for."}, "notes": ["Those differ slightly, which adds to the error of any difference between the runs, and can by itself fail a check.", "Only the nearest neighbours are listed, so longer bonds may be left out.", "A shallow level's depth isn't the hybrid's own, since the model takes its mass and permittivity from the study in r²SCAN.", "Spin–orbit coupling is left out, though it is strong in the 5d shell of Hf, so any level or spin that involves that shell is less sure.", "The remaining notes are on the crystal's structure and ground state.", "The ground state's two gaps alone don't show whether spin–orbit coupling has inverted the bands.", "Without spin–orbit coupling, the gap in r²SCAN+rVV10 of a compound of Pb, Bi or Po can be far wider than the real one, as it is in PbTe and Bi₂Te₃.", "With spin–orbit coupling a gap in r²SCAN+rVV10 is usually too narrow, unless the bands are inverted, so it needn't be nearer the real one than the gap without."], "caution": "Some of these results are doubtful; see the notes after them.", "structure": {"cell": {"a": 7.521, "b": 4.338, "c": 10.715, "beta": 103.49}, "sites": [["Bi", "2m", 0.3964, 0, 0.1946], ["Sb", "2n", 0.1015, 0.5, 0.8087], ["Te", "1a", 0, 0, 0], ["Te", "1e", 0.5, 0.5, 0], ["Te", "2m", 0.207, 0, 0.6467], ["Te", "2n", 0.2762, 0.5, 0.3593]], "relaxed_in": "r²SCAN+rVV10", "starting_structure": "an ordered model of a disordered alloy, made by putting other elements into a structure from the Materials Project or the Crystallography Open Database and relaxing it with the learned potential PET-OMat"}, "values": {"host_band_gap_eV": 0.49, "stable_charges": [1, 0], "further_charges_may_be_stable": true, "transition_levels": [{"charges": "+1/0", "above_valence_band_eV": 0.49, "below_conduction_band_eV": 0.0, "kind": "shallow donor"}]}, "ground_state": {"method": "r²SCAN+rVV10", "program": "our DFT code", "energy_above_hull_meV_per_atom": 0, "magnetic_order": "none"}, "notes_on_the_results": {"notes": ["Charges from +1 to −1 were calculated, in a supercell of 50 atoms whose images lie 11.5 Å apart. There, at one mean-value k-point, away from Γ, VASP relaxed 16 defect structures with PBEsol, and then, with r²SCAN+rVV10, the best at each charge that the defect held. A relaxation stops, often at its first step in the second functional, once it is predicted to gain under 4 meV more in the first or 8 meV in the second, and that gain is counted. One that runs out of steps may have up to 50 meV left. The size correction (after Kumagai and Oba) uses a static permittivity of 23 to 154 by axis, from our DFT code's perturbation theory with r²SCAN. That functional gives this crystal a direct gap of only 0.49 eV, so the permittivity is a rough one, from a coarse k-mesh that avoids the points of high symmetry.", "VASP then relaxed the perfect cell and two of the defect's structures in DD-RSH-CAM, on the same lattice but without dispersion forces. The perfect cell's atoms moved by up to 0.06 Å, which gained 0.08 eV, and the defect's structures were given the same moves beforehand. The valence-band top is the perfect cell's highest level, moved by r²SCAN's step from its k-point to the true top. The gap of 0.49 eV is DD-RSH-CAM's by our DFT code on r²SCAN's structure, plus the 0.01 eV by which relaxing widened it at the cell's k-point. These values leave out spin–orbit coupling, which narrows the ground state's gap by 0.37 eV. DD-RSH-CAM's share of exact exchange falls from 100% at short range to 3% at long range, which is the inverse of the crystal's electronic permittivity, and is half way between at 0.4 Å.", "With r²SCAN+rVV10, VASP also relaxed the states that are stable or nearly so in a larger supercell, of 100 atoms whose images lie 15.1 Å apart, and corrected them likewise. That changed their energies by +0.15 eV at +1. DD-RSH-CAM wasn't run in that cell, and its energies at those charges are given the same changes.", "As the Fermi level rises through the gap, the defect's charge goes from +1 to 0. (+1/0) is shallow: no deeper state of its electron was found, and a hydrogen-like model with a calculated band mass of 0.17 free-electron masses binds it by under 0.01 eV. No negative state was found to be stable in the gap.", "Counting from the valence-band top, the study from r²SCAN+rVV10's energies, in HSE06's gap of 0.6 eV, has (+1/0) shallow, under 0.01 eV from the conduction-band bottom by a hydrogen-like model.", "At a charge of +1, it has 6 Te at 2.89 to 2.92 Å, where Bi had 6 Te at 3.06 to 3.22 Å.", "In DD-RSH-CAM some of the charge is in a band at a charge of 0, so that state is left out.", "The defect's own relaxation in DD-RSH-CAM gained 0.02 eV at +1.", "Where Hf has a partly filled d or f shell, its levels are less sure, since its starting structures and spins come from semilocal functionals, and a hybrid too can misplace such a shell. At a charge of −1 the extra electrons spread widely from each of the search's usual starting structures that settled in PBEsol, whose conduction band lies too low. So four distorted starting structures were relaxed again at a k-point where that band lies 0.32 eV higher. None gave a settled structure with those electrons localised in the gap. A DX centre isn't ruled out.", "These further numbers aren't settled. A state at a charge of 0 isn't counted, since some of the charge is in a band. If it is counted, then by DD-RSH-CAM's own states, at +1 and 0, (+1/0) lies 0.06 eV inside the conduction band. The energy of so spread an electron depends on the cell. At its one k-point, the perfect crystal's lowest empty level lies 0.23 eV above the conduction-band bottom, and the electron gains up to 0.06 eV by exchange with itself.", "The functionals r²SCAN+rVV10, HSE06 and DD-RSH-CAM agree that this defect can turn positive (a donor level), and that it is stable at a charge of +1 and 0. A level counts here however deep it is, and needn't dope the crystal. Further charges may be stable in each. The one level that can be compared is (+1/0): r²SCAN+rVV10, HSE06 and DD-RSH-CAM make it shallow by the same hydrogen-like model, and differ by under 1% of the gap. These results aren't independent: each hybrid starts from r²SCAN+rVV10's structures and spins and tries no other charge, and r²SCAN+rVV10 takes HSE06's band edges."]}, "run_times": {"this_property": ["Our DFT code, r²SCAN DFPT permittivity and Born charges with their ground state (10 atoms, 120 k-points, further k-points of its own for the field's response): 3.1 min on 16 vCPUs (AMD EPYC).", "Our DFT code, RPA@r²SCAN dielectric matrix at one q-point with its ground state (10 atoms, 2 k-points, 1,418 empty bands, 150 eV screening cutoff): 35 s on 16 vCPUs (AMD EPYC).", "Our DFT code, DD-RSH-CAM single point (10 atoms, 50 k-points): 3.5 min on 16 vCPUs (AMD EPYC).", "Our DFT code, DD-RSH-CAM's screened stand-in single point with band energies (10 atoms, 50 k-points, bands at 8 k-points): 4.7 min on 16 vCPUs (AMD EPYC).", "Our DFT code, r²SCAN single point, 2 runs (10 atoms): 9 s (30 k-points) and 19 s (120 k-points) on 4 vCPUs (AMD EPYC).", "Our DFT code, r²SCAN single point with band energies (10 atoms, 72 k-points, bands at 124 k-points): 15 s on 16 vCPUs (AMD EPYC).", "Our DFT code, r²SCAN single point with band energies, 3 runs (10 atoms): from 14 s (70 k-points, bands at 4 k-points) to 20 s (72 k-points, bands at 33 k-points) on 4 vCPUs (AMD EPYC), summing to 49 s.", "Our DFT code, HSE06 single point with band energies (10 atoms, 50 k-points, bands at 7 k-points): 4.8 min on 16 vCPUs (AMD EPYC).", "Our DFT code, r²SCAN DFPT permittivity and Born charges with their ground state (10 atoms, 30 k-points): 2.0 min on 16 vCPUs (AMD EPYC).", "Our DFT code, r²SCAN DFPT Γ-point phonons with their ground state (10 atoms, 30 k-points): 6.3 min on 16 vCPUs (AMD EPYC).", "pydefect, finite-size charge corrections, 17 runs: 2 to 5 s each on 4 vCPUs (AMD EPYC), summing to 59 s.", "Its runs, timed or not, include those on the perfect crystal, and the semilocal search for the defect's structures."]}}